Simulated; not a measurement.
{"formula": "La2ScCu3Ge4", "space_group": "P-4m2", "property": "orbital make-up of the electronic states", "method": {"name": "r²SCAN, with Löwdin's projections of the states", "program": "our DFT code", "known_error": "In our tests on 61 crystals, our DFT code and VASP agreed within 0.05 eV on a centre and 1 point on a share nine times in ten, but another choice of orbitals often changes a share by 10 to 60% of itself, and typically moves a centre by 0.1 eV, or by 0.3 for an early metal's d and 0.7 for a metal's p."}, "notes": ["Our DFT code projects the states on free atoms' orbitals, made orthogonal by Löwdin's method, and our own script averages over energy, so counts and shares are approximate.", "A shell's centre is the mean energy of the middle 80% of its filled states, over all its element's atoms, and its marks are the means around their 10% and 90% points. Its count includes its share of the bonds, so a formally empty shell has one too.", "Energies are from the Fermi level, and states are counted down to −12 eV, or −17 for La 5d, Sc 3d, Ge 4s and Ge 4p. A shell may have gaps between its marks, so its centre is a mean and needn't be a level. Weight in a distant band can pull a mark far out, and the centre too.", "Densities of states are of both spins, and are converged to about 5%, except beside narrow peaks and in dips. Those at the Fermi level are averaged over about 0.1 eV, so beside a steep edge they take in its tail.", "The rest of the states lies in shells that aren't named, such as most elements' outer s, or in no orbital, as between the atoms. Most metals' empty p shells aren't projected on, so their neighbours' counts and shares take in part of that weight.", "The d shells of La and Sc are wide enough to take in part of the neighbours' states, so their weight in the filled states and at the Fermi level can be too high.", "The f shell of La is empty in the free atom, so its count is mixed in from other states, and its weight in the filled states and at the Fermi level depends much on the projection."], "caution": "The crystal's structure or ground state is in some doubt; see the notes after the results.", "structure": {"cell": {"a": 4.293, "c": 10.581}, "sites": [["La", "2g", 0, 0.5, 0.2684], ["Sc", "1a", 0, 0, 0], ["Cu", "1b", 0.5, 0.5, 0], ["Cu", "2g", 0, 0.5, 0.6179], ["Ge", "1c", 0.5, 0.5, 0.5], ["Ge", "1d", 0, 0, 0.5], ["Ge", "2g", 0, 0.5, 0.8506]], "relaxed_in": "r²SCAN", "starting_structure": "a calculated one from the Alexandria database"}, "values": {"filled_shells": {"La 5d": {"electrons_per_atom": 2.1, "centre_eV": -2.74, "lower_mark_eV": -8.0, "upper_mark_eV": -0.7}, "La 4f": {"electrons_per_atom": 0.2, "centre_eV": -1.75, "lower_mark_eV": -5.2, "upper_mark_eV": -0.4}, "Sc 3d": {"electrons_per_atom": 1.8, "centre_eV": -1.86, "lower_mark_eV": -5.8, "upper_mark_eV": -0.5}, "Cu 3d": {"electrons_per_atom": 9.7, "centre_eV": -3.38, "lower_mark_eV": -4.2, "upper_mark_eV": -2.3}, "Ge 4s": {"electrons_per_atom": 1.4, "centre_eV": -8.55, "lower_mark_eV": -10.4, "upper_mark_eV": -3.8}, "Ge 4p": {"electrons_per_atom": 3.1, "centre_eV": -2.69, "lower_mark_eV": -5.5, "upper_mark_eV": -0.8}}, "states_at_the_fermi_level_per_eV_per_atom": 0.14, "mean_states_per_eV_per_atom_in_ranges_from_the_fermi_level": {"−1.5 to 0 eV": 0.52, "−0.3 to 0 eV": 0.25, "0 to 0.3 eV": 0.15, "0 to 1.5 eV": 0.42}, "shares_at_the_fermi_level_percent": {"Ge 4p": 40, "La 5d": 17, "Cu 3d": 15, "Sc 3d": 13, "Ge 4s": 6, "La 4f": 4, "the rest": 6}, "states_at_the_fermi_level_per_eV_per_atom_of_its_element": {"La 5d": 0.12, "La 4f": 0.027, "Sc 3d": 0.19, "Cu 3d": 0.071, "Ge 4s": 0.021, "Ge 4p": 0.14}}, "ground_state": {"method": "r²SCAN", "program": "our DFT code", "energy_above_hull_meV_per_atom": 76, "magnetic_order": "none"}, "notes_on_the_results": {"notes": ["Within 1.5 eV of the Fermi level the density of states, per eV and atom and averaged over about 0.1 eV, is highest (0.88) at the lower end of that range. Within 1.5 eV of the Fermi level it is lowest (0.076) at +0.05 eV.", "The remaining notes are on the crystal's structure and ground state.", "The ground state's bands, in r²SCAN, touch or overlap only slightly, and that functional can close a real gap."]}, "run_times": {"this_property": ["Our DFT code, r²SCAN single point with density of states (10 atoms, 256 k-points, 1,575-point k-mesh for the density of states): 33 s on 16 vCPUs (AMD EPYC)."]}}